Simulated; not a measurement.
{"formula": "K2Cd2IrO6", "space_group": "C2/m", "property": "refractive index and optical absorption", "method": {"name": "r²SCAN by independent particles, moved to HSE06's gap, without excitons, local fields, phonons or spin–orbit coupling", "program": "dft", "known_error": "We have no test on magnets, and in our tests on 54 other crystals with direct gaps over 1.2 eV, it missed the refractive index measured below the gap by 3% on average."}, "notes": ["Spin–orbit coupling, which is left out, may change the gap and this spectrum.", "The onsets share the error of HSE06's gap. In our one test on a magnet of a 4d or 5d metal HSE06's gap was about 2 eV wider than the measured one, and in 44 magnetic insulators of 3d metals it missed by 0.7 eV on average.", "The remaining notes are on the crystal's structure and ground state.", "The magnetic orders were compared without spin–orbit coupling, which is strong on Ir, and can change which is lowest.", "r²SCAN can choose the wrong magnetic order, or give one to a crystal that really has none."], "caution": "Some of these results are doubtful; see the notes after them.", "structure": {"cell": {"a": 5.811, "b": 9.668, "c": 6.418, "beta": 108.76}, "sites": [["K", "4g", 0, 0.177, 0], ["Cd", "4h", 0, 0.3382, 0.5], ["Ir", "2c", 0, 0, 0.5], ["O", "4i", 0.2168, 0, 0.3212], ["O", "8j", 0.2012, 0.1442, 0.678]], "relaxed_in": "r²SCAN", "starting_structure": "a calculated one from the Alexandria database"}, "values": {"refractive_index_at_long_wavelengths": 2.49, "electronic_permittivity": 6.29, "refractive_index_at_589_nm": 3.31, "refractive_index_at_589_nm_by_polarisation": {"along b": 3.71, "nearly perpendicular to the ab plane": 2.27, "at 3° from a": 3.94}, "birefringence_at_long_wavelengths": 0.757, "birefringence_at_589_nm": 1.672, "abbe_number": null, "onset_of_direct_absorption_at_1_per_μm_eV": 1.64, "onset_above_band_gap_eV": 0.04, "onset_of_direct_absorption_at_10_per_μm_eV": 1.91, "direct_absorption_at_589_nm_per_μm": 45, "efficiency_of_an_ideal_solar_cell_0.5_μm_thick_by_direct_absorption_percent": 29.1}, "ground_state": {"method": "r²SCAN", "program": "dft", "energy_above_hull_meV_per_atom": 35, "magnetic_order": "antiferromagnetic"}, "notes_on_the_results": {"notes": ["Every transition is moved up by 0.92 eV, which makes the least direct gap 1.64 eV, as in HSE06. The band gap in HSE06 is 1.60 eV, and without phonons nothing is absorbed between the two.", "The transition across r²SCAN's least direct gap is forbidden or nearly so: its Kane energy 2|p|²/m is under 0.01 eV. No transition at that point up to 3.0 eV higher has a mean Kane energy of 1 eV.", "Some polarisation reaches 1 per μm at 1.64 eV, and at 1.98 eV all of them do, a spread of 0.34 eV. The first polarisation lies along b and the last perpendicular to the ab plane, 90° apart.", "Up to 9 eV, the mean ε₂, smoothed by 0.1 eV, has peaks of 13 at 2.1 eV, 3.8 at 3.2 eV and 5.5 at 7.7 eV.", "Light of 589 nm lies above the direct gap, so the index there is the real part of a complex one, which we haven't tested and which can change fast with the wavelength. The mean index doesn't rise from 656 nm to 486, where it is 3.75 and 1.75, so it has no Abbe number.", "The mean indices, the absorption, its onsets and the efficiency are from n and k averaged over the three principal polarisations, whose permittivities are the eigenvalues of the complex tensor. The electronic permittivity is the mean of those eigenvalues in the static limit, and so needn't be the mean index squared. At 589 nm the three polarisations have indices of 2.27, 3.71 and 3.94, and coefficients 4πk/λ of 5.4, 76 and 53 per μm. The onsets that are given for single polarisations are for linear ones, which needn't be these. Where the polarisations differ much, a real film or powder can be far from their mean, depending on its grains' size and orientation.", "Sunlight (AM1.5G) offers 25.5 mA/cm² above the band gap of 1.60 eV, of which a film 500 nm thick on a mirror, with no reflection at its front, absorbs 24.3. With only the radiative loss of a perfect absorber with that gap, a film's efficiency would be 29.1%. That is as uncertain as the absorption near the edge.", "The shift exceeds the gap that it corrects, so the strength of the absorption near the edge is uncertain. Where that absorption is strong, the index is uncertain too, even at long wavelengths. In a magnet one shift for all transitions is crude, and those within an ion's own shell, which colour many such crystals, are missing. If p, d or f levels of Ir form a band edge, spin–orbit coupling mixes them, which can brighten a weak or forbidden transition, though not one that parity forbids, and can shrink the spread between polarisations.", "HSE06 can hold up moments and open a false gap in a compound of a 4d or 5d metal that is really a metal, as many ruthenates and molybdates are.", "The remaining notes are on the crystal's structure and ground state.", "Without a U, the gap in r²SCAN of a compound with moments on an open d shell can be several times too narrow."]}, "run_times": {"this_property": ["HSE06 single point with band energies (22 atoms, 30 k-points, bands at 9 k-points, spin-polarised): 70 s on 16 vCPUs (Intel Xeon).", "r²SCAN single point with independent-particle optics (22 atoms, 120 k-points, 60-point k-mesh for the optics, 192 bands, k·p interpolation between the k-points, spin-polarised): 1.9 min on 16 vCPUs (Intel Xeon).", "r²SCAN single point with independent-particle optics (22 atoms, 120 k-points, 1 k-point for the optics, 40 empty bands, spin-polarised): 57 s on 16 vCPUs (Intel Xeon).", "Together these used 64 vCPU-minutes."]}}